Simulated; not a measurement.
{"formula": "Pb3Ga3SbSi2O14", "space_group": "P321", "property": "refractive index and optical absorption", "method": {"name": "r²SCAN by independent particles, moved to HSE06's gap, without excitons, local fields, phonons or spin–orbit coupling", "program": "dft", "known_error": "In our tests on 54 crystals with direct gaps over 1.2 eV, it missed the refractive index measured below the gap by 3% on average, while Abbe numbers were about a quarter too high, and absorption near the edge was often only half the measured."}, "notes": ["If p, d or f levels of Pb and Sb form a band edge, spin–orbit coupling mixes them, which can brighten a weak or forbidden transition, though not one that parity forbids.", "The onsets share the error of HSE06's gap. In our tests on 56 compounds of Tl, Pb or Bi, HSE06 without spin–orbit coupling missed the measured gap by 0.5 eV on average, and was usually too wide.", "Coordinates of k are in the reciprocal axes of the conventional cell.", "The remaining notes are on the crystal's structure and ground state.", "The gap in r²SCAN is typically 20 to 30% too narrow, by our tests.", "With spin–orbit coupling a gap in r²SCAN is usually too narrow, so it needn't be nearer the real one than the gap without."], "caution": "Some of these results are doubtful; see the notes after them.", "values": {"refractive_index_at_long_wavelengths": 1.95, "electronic_permittivity": 3.79, "refractive_index_at_589_nm": 1.99, "birefringence_at_long_wavelengths": 0.003, "birefringence_at_589_nm": 0.004, "abbe_number": 32, "onset_of_direct_absorption_at_1_per_μm_eV": 4.9, "onset_above_band_gap_eV": 0.69, "onset_of_direct_absorption_at_10_per_μm_eV": 5.14, "direct_absorption_at_589_nm_per_μm": 0, "efficiency_of_an_ideal_solar_cell_0.5_μm_thick_by_direct_absorption_percent": 0.0}, "structure": {"cell": {"a": 8.362, "c": 5.095}, "sites": [["Pb", "3e", 0.4248, 0, 0], ["Ga", "3f", 0.7469, 0, 0.5], ["Sb", "1a", 0, 0, 0], ["Si", "2d", "1/3", "2/3", 0.4724], ["O", "2d", "1/3", "2/3", 0.7867], ["O", "6g", 0.0938, 0.2198, 0.7706], ["O", "6g", 0.173, 0.7013, 0.3426]], "relaxed_in": "r²SCAN", "starting_structure": "a calculated one from the Materials Cloud three-dimensional crystals database, as copied in the data set Massive Atomic Diversity"}, "ground_state": {"method": "r²SCAN", "program": "dft", "energy_above_hull_meV_per_atom": 0, "magnetic_order": "none"}, "notes_on_the_results": {"notes": ["Every transition is moved up by 0.82 eV, which makes the least direct gap 4.47 eV, as in HSE06. The band gap in HSE06 is 4.21 eV, and without phonons nothing is absorbed between the two.", "The transition across r²SCAN's least direct gap, at a point near k = (0, 0, 0.43), is weak: its Kane energy 2|p|²/m is 0.09 eV, as a mean over polarisations (0.13 across c and 0.00 along c). The first transition at that point whose mean Kane energy is 1 eV or more lies 0.48 eV higher.", "Direct absorption that is under 1 per μm, but can still matter in a thick piece, begins at the least direct gap of 4.47 eV.", "The polarisations' onsets lie close together: their spread, from where one reaches 1 per μm to where all do, is 0.07 eV.", "Up to 11 eV, the mean ε₂, smoothed, has peaks of 3.8 at 6.1 eV, 5.4 at 7.0 eV and 5.2 at 7.7 eV.", "Spin–orbit coupling, which is left out, narrows the least direct gap by 0.28 eV, and may move the onsets by as much."]}, "run_times": {"this_property": ["HSE06 single point with band energies (23 atoms, 36 k-points, bands at 5 k-points): 65 s on 16 vCPUs (AMD EPYC).", "r²SCAN single point with independent-particle optics, 2 runs (23 atoms, 72 k-points): 34 s (1 k-point for the optics, 40 empty bands) and 32 min (68 empty bands) on 4 vCPUs (AMD EPYC).", "Together these used 2.5 vCPU-hours."]}}